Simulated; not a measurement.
{"formula": "RhGaAl4", "space_group": "I4_1/amd", "property": "Bader charges", "method": {"name": "r²SCAN, with Bader's analysis of the density", "program": "our DFT code", "known_error": "In our tests on over 100 crystals, our DFT code's and VASP's mean charges of an element differed by 0.01 e in the median, and by about 0.3 e at most, in perchlorates, where our DFT code's match a calculation with all the electrons."}, "notes": ["A Bader charge is not an oxidation state: in a salt it's usually smaller, and in an alloy it also counts how the atoms share the space.", "Our own script averages the atoms' charges, and gives any maximum of the density on a bond between two like atoms of a non-metal or metalloid to those atoms.", "Electrons between the atoms, as in an electride, count as an atom's unless the density has a maximum there."], "structure": {"origin_choice": 2, "cell": {"a": 5.951, "c": 11.746}, "sites": [["Rh", "4a", 0, 0.75, 0.125], ["Ga", "4b", 0, 0.25, 0.375], ["Al", "16f", 0.2327, 0, 0]], "relaxed_in": "r²SCAN", "starting_structure": "a calculated one from the Alexandria database"}, "values": {"mean_charges_e": {"Rh": -4.14, "Ga": -2.41, "Al": 1.64}, "mean_basin_volumes_Å3": {"Rh": 36.8, "Ga": 30.4, "Al": 9.2}}, "ground_state": {"method": "r²SCAN", "program": "our DFT code", "energy_above_hull_meV_per_atom": 21, "magnetic_order": "none"}, "run_times": {"this_property": ["Our DFT code, r²SCAN single point with Bader charges (12 atoms, 432 k-points): 27 s on 4 vCPUs (AMD EPYC)."]}}